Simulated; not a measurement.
{"subject": "A step of wet etching: the Ti–N bond of TiF₃–NH₂, attacked in water by HF₂⁻, with 3 further water molecules", "context": "The cluster is a free molecule that stands for one site of the oxidised surface of a nitride of Ti, with no lattice to hold it. A metal starts with at most four neighbours here, fewer than it has in many solids, and so may react far more easily than its film. Its levels include its uptake of water, which is taken to be fast, so they aren't like for like with a nonmetal's. It can take up only the case's own few waters, which it shares with any second metal, so it may still have too few. The etchant is met in buffered and dilute HF. Clusters and etchants are crossed systematically, so this needn't be a workable etch, and one step's rate isn't a film's etch rate.", "cluster_smiles": "[F][Ti:1]([F])([F])[NH2:2]", "etchant_smiles": "[F-:3].F", "numbered_atoms": "1 is the centre, 2 leaves it, and 3 or an atom like it attacks. Protons on N, O, S and halogens are free to move, so the names are of the starting forms.", "total_charge": -1, "method": {"search": "A learned potential (OrbMol-v2), with a correction for the solvent that we fitted to DFT, searched at random for the complexes, intermediates and saddles, with protons passing directly or by way of the other molecules. It kept only paths on which the named etchant breaks the named bond, though a water may bind the centre too, and which leave the cluster's other bonds whole. So an attack by another of the molecules, on another bond or on a capping group may be faster. Most of that search ran on a quicker network that we taught to copy the potential, which then refined the lowest. A second search tried more of the waters on each metal, and other ways of sharing them and their protons, at the minima and saddles of the likelier paths, and a third did so again at those that then seemed to decide the barrier. DFT converged those that seemed clearly lower, and ωB97M-V chose among them. B3LYP-D4 binds each of a metal's ligands about 10 kJ/mol more weakly than ωB97M-V. That, and its liking for H₃O⁺, were then allowed for in choosing those forms, the paths and the side wells. All structures are closed shells, so no path by way of radicals, or of the solid's own electrons and holes, was searched.", "structures_and_vibrations": "B3LYP-D4 in PySCF, in a C-PCM continuum of water with SMD's radii (but at least 2 Å for metals), then converged the lowest candidates, followed each saddle downhill to both its ends by relaxations in short steps, and gave the vibrations, by differences of its forces. Its basis is def2-SVP on H to F, and def2-TZVP on heavier atoms without the main groups' f functions, with diffuse functions on N, chalcogens and halogens. Every structure, vibration and energy here is from DFT or beyond. ", "energies": "Final energies are single points by PySCF, in the def2-TZVPD basis with density fitting, in SMD's continuum of water at 25 °C, with SMD18's radii for Br and I and at least 2 Å for each metal. Elements past Kr have def2's scalar-relativistic core potentials, and there is no other relativity, no spin–orbit coupling and no counterpoise correction. The second continuum is C-PCM, with 1.2 times the van der Waals radii (1.32 Å for H, and at least 2.4 Å for metals) and no surface tensions. The values in a vacuum are on the same structures. There most ions with two or more negative charges don't bind their last electrons, which only the basis holds in. CCSD(T) is a composite estimate of its basis limit in a vacuum, with ωB97M-V's solvation energy added: Hartree–Fock in quadruple zeta, MP2's correlation extrapolated from triple and quadruple zeta (both by PySCF), and Psi4's DLPNO-CCSD(T) less its local MP2 in triple zeta, with its normal cut-offs, but for a tight one on pairs and looser ones on triples. The bases are jun-cc-pV(n+d)Z for H, B to F and Al to Cl, cc-pwCVnZ for the d block, and aug-cc-pwCVnZ less its highest diffuse shell for the heavier p block, with core potentials from Cu on. The d block's outer cores and the heavier p block's d shells are correlated, and other cores are frozen. On 14 small reactions of ours, the local approximation was 0.014 eV (0.6% of their mean size) from canonical CCSD(T) on average, and at most 0.04 eV (3%), and bound every complex a little too weakly. ωB97M-V was repeated in def2-QZVPPD, as a check of the basis. Psi4 repeated ωB97M-V as a second code, with PCMSolver's IEF-PCM on the same spheres, in the median of five tilings. It began from PySCF's orbitals in a small basis, and took from PySCF SMD's surface tensions and any core potentials' integrals.", "charges_and_bond_orders": "Charges, Wiberg's bond orders (both in intrinsic atomic orbitals) and frontier levels are ωB97M-V's in SMD. Atoms are numbered by their lines in that point's own structure, and angles are in degrees.", "free_energies": "A free energy adds to each method's energy the zero-point and thermal terms of a rigid rotor and harmonic oscillator, with Grimme's free-rotor entropy for soft modes, at 1 mol/L. Each state is the lowest arrangement that was found for it, with no symmetry number or entropy of conformers, so values are for one bond. Changes of conformer and of hydrogen bonds, the moves of protons away from an intermediate's centre or within the reactants' and products' complexes, and a metal's uptake of water are all taken to be fast.", "barriers_and_rates": "The barrier is the largest rise in free energy along the path, from the separate reactants, their complex, or any intermediate that is reached before that rise's top. B3LYP-D4, with estimated thermal terms, judges which minima off the path are so reached. But where such a minimum seemed deep enough to raise the barrier, and its way in lay within about 30 kJ/mol of that top, ωB97M-V at 25 °C settles it for all methods. Every method's barrier is along the path that is lowest by ωB97M-V, which needn't be its own lowest. Rates are Eyring's, with no tunnelling or recrossing. The continuum is that of pure water at 25 °C at every temperature, which is a rough stand-in for a hot or concentrated bath, and its own entropy is counted in the energy. Bringing molecules together costs a gas's entropy here, so a barrier from the separate reactants probably grows too fast with temperature, by roughly 15 kJ/mol in 100 K, and these rates give no reliable activation energy."}, "known_errors": "These calculations missed their check against measurements, in every method. On 31 measured rates of molecules in water, ωB97M-V's barriers are 13 kJ/mol (17%) off on average, which is over a hundredfold in rate. It orders 49 of 53 clearly different pairs of molecules' rates rightly, but its differences are about as far off as the measured ones are large. Against 19 etch rates of Si, Ge and their compounds, each taken as one site's barrier, it's 27 kJ/mol (30%) off, and orders only 16 of 21 clear pairs rightly, so it doesn't predict selectivities. Its 22 activation energies are 30 kJ/mol (51%) too low on average. No molecule tested an oxidation, fluoride's attack on Si, or any bond of Si or Ge but Si–O, and nothing tested HfO₂, ZrO₂, a low-k film or any III–V compound but AlN. For metals, ωB97M-V's barriers are 15 kJ/mol (29%) too low on average for eight exchanges on dissolved Al and Ga. Against nine etch rates of metals' oxides they are 44 (54%) too low, and order only 8 of 14 clear pairs rightly. In our own tests, three new searches in place of the one, with an earlier and less thorough way of following them up, moved 102 barriers by 4 kJ/mol (6%) on average, 13 of them by over 10, and by at most 26. Converging and vibrating the structures again in a triple-zeta basis on every atom moved 21 smaller cases' barriers by 1.2 kJ/mol (1.4%) on average, and by at most 4. The forces leave out the grid's response. Adding it, on a finer grid, moved 34 structures' free energies by 0.3 kJ/mol on average (0.4% of a typical barrier), and by at most 3.", "separate_reactants": {"about": "The zero of every level is the cluster alone at 1 mol/L, and the etchant together with its waters at 1 mol/L, each in the continuum. Its metal has taken up no more water there, so the other levels include any that it then binds. The etchant's waters are arranged as in a further search, for forms with fewer hydrogen bonds, whose softer vibrations lower the free energy. ", "cluster": {"centre": "Ti2", "centre's_charge": 1.67, "centre's_neighbours": [{"atoms": "Ti2–N1", "group": "NH₂, which leaves", "length_ang": 1.842, "bond_order": 1.2, "charge": -0.86, "hydrogen_bonds_accepted": 0}, {"atoms": "Ti2–F3", "group": "F", "length_ang": 1.781, "bond_order": 0.84, "charge": -0.48, "hydrogen_bonds_accepted": 0, "angle_from_the_leaving_atom": 108}, {"atoms": "Ti2–F4", "group": "F", "length_ang": 1.782, "bond_order": 0.84, "charge": -0.48, "hydrogen_bonds_accepted": 0, "angle_from_the_leaving_atom": 108}, {"atoms": "Ti2–F5", "group": "F", "length_ang": 1.799, "bond_order": 0.78, "charge": -0.51, "hydrogen_bonds_accepted": 0, "angle_from_the_leaving_atom": 109}], "highest_filled_eV": -10.51, "lowest_empty_eV": 0.064}, "etchant_with_its_waters": {"molecules": "HF₂⁻ + 3 H₂O", "highest_filled_eV": -11.33, "imaginary_modes_counted_as_real_per_cm": ["52i"]}}, "mechanism": "binding first: the metal takes a new group, beside its waters or in place of one, and the bond breaks afterwards", "lowest_path_found": [{"point": "the reactants' complex", "molecules": "TiH₆NO₂F₃ + HF₂⁻ + H₂O", "free_energy_at_25_C_kJ_per_mol": {"ωB97M-V": -90.7, "PBE0-D3(BJ)": -83.8, "r²SCAN-D4": -101.0, "LC-ωPBE-D3(BJ)": -84.4, "ωB97M-V in C-PCM": -107.9}, "energy_without_thermal_terms_by_ωB97M-V_kJ_per_mol": -178.5, "centre": "Ti2", "centre's_charge": 1.57, "centre's_neighbours": [{"atoms": "Ti2–N5", "group": "NH₃, which leaves", "length_ang": 2.24, "bond_order": 0.35, "charge": -0.79, "hydrogen_bonds_accepted": 0}, {"atoms": "Ti2–F1", "group": "F", "length_ang": 1.889, "bond_order": 0.6, "charge": -0.61, "hydrogen_bonds_accepted": 0, "angle_from_the_leaving_atom": 81}, {"atoms": "Ti2–F3", "group": "F", "length_ang": 1.845, "bond_order": 0.71, "charge": -0.55, "hydrogen_bonds_accepted": 0, "angle_from_the_leaving_atom": 173}, {"atoms": "Ti2–F4", "group": "F", "length_ang": 1.833, "bond_order": 0.74, "charge": -0.54, "hydrogen_bonds_accepted": 0, "angle_from_the_leaving_atom": 88}, {"atoms": "Ti2–O9", "group": "OH", "length_ang": 1.805, "bond_order": 1.07, "charge": -0.77, "hydrogen_bonds_accepted": 0, "angle_from_the_leaving_atom": 87}, {"atoms": "Ti2–O10", "group": "OH₂", "length_ang": 2.147, "bond_order": 0.33, "charge": -0.72, "hydrogen_bonds_accepted": 0, "angle_from_the_leaving_atom": 85}]}, {"point": "saddle 1", "what": "Between the two ends of its descents, Ti2–F6 forms.", "unstable_mode_per_cm": "82i", "that_mode_mostly_changes": ["Ti2–F6"], "free_energy_at_25_C_kJ_per_mol": {"ωB97M-V": -53.0, "PBE0-D3(BJ)": -50.0, "r²SCAN-D4": -67.0, "LC-ωPBE-D3(BJ)": -48.7, "ωB97M-V in C-PCM": -68.8}, "energy_without_thermal_terms_by_ωB97M-V_kJ_per_mol": -139.4, "centre": "Ti2", "centre's_charge": 1.61, "centre's_neighbours": [{"atoms": "Ti2–N5", "group": "NH₃, which leaves", "length_ang": 2.216, "bond_order": 0.36, "charge": -0.8, "hydrogen_bonds_accepted": 0}, {"atoms": "Ti2–F1", "group": "F", "length_ang": 1.806, "bond_order": 0.79, "charge": -0.51, "hydrogen_bonds_accepted": 0, "angle_from_the_leaving_atom": 87}, {"atoms": "Ti2–F3", "group": "F", "length_ang": 1.846, "bond_order": 0.71, "charge": -0.55, "hydrogen_bonds_accepted": 0, "angle_from_the_leaving_atom": 173}, {"atoms": "Ti2–F4", "group": "F", "length_ang": 1.83, "bond_order": 0.71, "charge": -0.55, "hydrogen_bonds_accepted": 0, "angle_from_the_leaving_atom": 81}, {"atoms": "Ti2–F6", "group": "F", "length_ang": 3.045, "bond_order": 0.05, "charge": -0.63, "hydrogen_bonds_accepted": 2, "angle_from_the_leaving_atom": 97}, {"atoms": "Ti2–O10", "group": "OH", "length_ang": 1.774, "bond_order": 1.14, "charge": -0.74, "hydrogen_bonds_accepted": 0, "angle_from_the_leaving_atom": 86}]}, {"point": "intermediate 1", "what": "an intermediate with the bond whole, and a new group other than water on the metal", "molecules": "TiH₅NOF₄ + F⁻ + 2 H₂O", "free_energy_at_25_C_kJ_per_mol": {"ωB97M-V": -112.8, "PBE0-D3(BJ)": -105.0, "r²SCAN-D4": -124.7, "LC-ωPBE-D3(BJ)": -108.8, "ωB97M-V in C-PCM": -131.3}, "energy_without_thermal_terms_by_ωB97M-V_kJ_per_mol": -198.4, "centre": "Ti2", "centre's_charge": 1.64, "centre's_neighbours": [{"atoms": "Ti2–N5", "group": "NH₃, which leaves", "length_ang": 2.235, "bond_order": 0.35, "charge": -0.79, "hydrogen_bonds_accepted": 0}, {"atoms": "Ti2–F1", "group": "F", "length_ang": 1.848, "bond_order": 0.7, "charge": -0.56, "hydrogen_bonds_accepted": 0, "angle_from_the_leaving_atom": 85}, {"atoms": "Ti2–F3", "group": "F", "length_ang": 1.844, "bond_order": 0.71, "charge": -0.55, "hydrogen_bonds_accepted": 0, "angle_from_the_leaving_atom": 86}, {"atoms": "Ti2–F4", "group": "F", "length_ang": 1.833, "bond_order": 0.74, "charge": -0.53, "hydrogen_bonds_accepted": 0, "angle_from_the_leaving_atom": 86}, {"atoms": "Ti2–F6", "group": "F", "length_ang": 1.831, "bond_order": 0.75, "charge": -0.53, "hydrogen_bonds_accepted": 0, "angle_from_the_leaving_atom": 178}, {"atoms": "Ti2–O9", "group": "OH₂", "length_ang": 2.025, "bond_order": 0.48, "charge": -0.74, "hydrogen_bonds_accepted": 0, "angle_from_the_leaving_atom": 83}], "imaginary_modes_counted_as_real_per_cm": ["12i"]}, {"point": "saddle 2", "what": "Between the two ends of its descents, Ti2–N5 breaks.", "unstable_mode_per_cm": "129i", "that_mode_mostly_changes": ["Ti2–N5"], "free_energy_at_25_C_kJ_per_mol": {"ωB97M-V": -67.3, "PBE0-D3(BJ)": -59.2, "r²SCAN-D4": -78.4, "LC-ωPBE-D3(BJ)": -58.0, "ωB97M-V in C-PCM": -83.8}, "energy_without_thermal_terms_by_ωB97M-V_kJ_per_mol": -148.4, "centre": "Ti2", "centre's_charge": 1.62, "centre's_neighbours": [{"atoms": "Ti2–N5", "group": "NH₃, which leaves", "length_ang": 2.949, "bond_order": 0.08, "charge": -0.85, "hydrogen_bonds_accepted": 1}, {"atoms": "Ti2–F1", "group": "F", "length_ang": 1.867, "bond_order": 0.65, "charge": -0.56, "hydrogen_bonds_accepted": 1, "angle_from_the_leaving_atom": 94}, {"atoms": "Ti2–F3", "group": "F", "length_ang": 1.879, "bond_order": 0.6, "charge": -0.56, "hydrogen_bonds_accepted": 1, "angle_from_the_leaving_atom": 77}, {"atoms": "Ti2–F4", "group": "F", "length_ang": 1.841, "bond_order": 0.69, "charge": -0.56, "hydrogen_bonds_accepted": 0, "angle_from_the_leaving_atom": 74}, {"atoms": "Ti2–F7", "group": "F", "length_ang": 1.855, "bond_order": 0.67, "charge": -0.57, "hydrogen_bonds_accepted": 0, "angle_from_the_leaving_atom": 72}, {"atoms": "Ti2–O10", "group": "OH", "length_ang": 1.803, "bond_order": 1.06, "charge": -0.74, "hydrogen_bonds_accepted": 0, "angle_from_the_leaving_atom": 170}]}, {"point": "the products' complex", "molecules": "TiHOF₅²⁻ + NH₄⁺ + 2 H₂O", "free_energy_at_25_C_kJ_per_mol": {"ωB97M-V": -145.0, "PBE0-D3(BJ)": -133.4, "r²SCAN-D4": -155.9, "LC-ωPBE-D3(BJ)": -134.8, "ωB97M-V in C-PCM": -159.3}, "energy_without_thermal_terms_by_ωB97M-V_kJ_per_mol": -236.6, "centre": "Ti2", "centre's_charge": 1.63, "centre's_neighbours": [{"atoms": "Ti2–N5", "group": "NH₄, which leaves", "length_ang": 3.987, "bond_order": 0, "charge": -0.62, "hydrogen_bonds_accepted": 0}, {"atoms": "Ti2–F1", "group": "F", "length_ang": 1.927, "bond_order": 0.53, "charge": -0.61, "hydrogen_bonds_accepted": 1}, {"atoms": "Ti2–F3", "group": "F", "length_ang": 1.892, "bond_order": 0.62, "charge": -0.61, "hydrogen_bonds_accepted": 0}, {"atoms": "Ti2–F4", "group": "F", "length_ang": 1.866, "bond_order": 0.67, "charge": -0.58, "hydrogen_bonds_accepted": 0}, {"atoms": "Ti2–F6", "group": "F", "length_ang": 1.904, "bond_order": 0.57, "charge": -0.58, "hydrogen_bonds_accepted": 1}, {"atoms": "Ti2–F7", "group": "F", "length_ang": 1.873, "bond_order": 0.65, "charge": -0.59, "hydrogen_bonds_accepted": 0}, {"atoms": "Ti2–O10", "group": "OH", "length_ang": 1.932, "bond_order": 0.69, "charge": -0.85, "hydrogen_bonds_accepted": 1}]}], "another_path": {"mechanism": "binding first: the metal takes a new group, beside its waters or in place of one, and the bond breaks afterwards", "points": ["the reactants' complex", "saddle 1", "intermediate 1", {"point": "saddle 3", "what": "Between the two ends of its descents, Ti2–F6 forms and Ti2–O9 breaks.", "unstable_mode_per_cm": "150i", "that_mode_mostly_changes": ["Ti2–F6"], "free_energy_at_25_C_kJ_per_mol": {"ωB97M-V": -70.2, "PBE0-D3(BJ)": -51.2, "r²SCAN-D4": -80.9, "LC-ωPBE-D3(BJ)": -58.0, "ωB97M-V in C-PCM": -77.0}, "energy_without_thermal_terms_by_ωB97M-V_kJ_per_mol": -160.8, "centre": "Ti2", "centre's_charge": 1.65, "centre's_neighbours": [{"atoms": "Ti2–N5", "group": "NH₃, which leaves", "length_ang": 2.223, "bond_order": 0.39, "charge": -0.77, "hydrogen_bonds_accepted": 0}, {"atoms": "Ti2–F1", "group": "F", "length_ang": 1.83, "bond_order": 0.73, "charge": -0.53, "hydrogen_bonds_accepted": 0, "angle_from_the_leaving_atom": 87}, {"atoms": "Ti2–F3", "group": "F", "length_ang": 1.836, "bond_order": 0.72, "charge": -0.54, "hydrogen_bonds_accepted": 0, "angle_from_the_leaving_atom": 85}, {"atoms": "Ti2–F4", "group": "F", "length_ang": 1.856, "bond_order": 0.71, "charge": -0.55, "hydrogen_bonds_accepted": 0, "angle_from_the_leaving_atom": 156}, {"atoms": "Ti2–F6", "group": "F", "length_ang": 2.506, "bond_order": 0.15, "charge": -0.66, "hydrogen_bonds_accepted": 3, "angle_from_the_leaving_atom": 67}, {"atoms": "Ti2–F7", "group": "F", "length_ang": 1.849, "bond_order": 0.73, "charge": -0.54, "hydrogen_bonds_accepted": 0, "angle_from_the_leaving_atom": 75}, {"atoms": "Ti2–O9", "group": "OH₂", "length_ang": 2.245, "bond_order": 0.28, "charge": -0.73, "hydrogen_bonds_accepted": 0, "angle_from_the_leaving_atom": 128}]}, {"point": "intermediate 2", "what": "an intermediate with the bond whole, and a new group other than water on the metal", "molecules": "TiH₃NF₅⁻ + 3 H₂O", "free_energy_at_25_C_kJ_per_mol": {"ωB97M-V": -151.2, "PBE0-D3(BJ)": -137.7, "r²SCAN-D4": -156.6, "LC-ωPBE-D3(BJ)": -142.6, "ωB97M-V in C-PCM": -161.2}, "energy_without_thermal_terms_by_ωB97M-V_kJ_per_mol": -239.1, "centre": "Ti2", "centre's_charge": 1.65, "centre's_neighbours": [{"atoms": "Ti2–N5", "group": "NH₃, which leaves", "length_ang": 2.234, "bond_order": 0.35, "charge": -0.79, "hydrogen_bonds_accepted": 0}, {"atoms": "Ti2–F1", "group": "F", "length_ang": 1.833, "bond_order": 0.74, "charge": -0.53, "hydrogen_bonds_accepted": 0, "angle_from_the_leaving_atom": 178}, {"atoms": "Ti2–F3", "group": "F", "length_ang": 1.879, "bond_order": 0.62, "charge": -0.56, "hydrogen_bonds_accepted": 1, "angle_from_the_leaving_atom": 84}, {"atoms": "Ti2–F4", "group": "F", "length_ang": 1.888, "bond_order": 0.6, "charge": -0.56, "hydrogen_bonds_accepted": 1, "angle_from_the_leaving_atom": 84}, {"atoms": "Ti2–F6", "group": "F", "length_ang": 1.846, "bond_order": 0.7, "charge": -0.56, "hydrogen_bonds_accepted": 0, "angle_from_the_leaving_atom": 86}, {"atoms": "Ti2–F7", "group": "F", "length_ang": 1.848, "bond_order": 0.7, "charge": -0.56, "hydrogen_bonds_accepted": 0, "angle_from_the_leaving_atom": 86}]}, {"point": "saddle 4", "what": "Between the two ends of its descents, Ti2–N5 breaks.", "unstable_mode_per_cm": "118i", "that_mode_mostly_changes": ["Ti2–N5"], "free_energy_at_25_C_kJ_per_mol": {"ωB97M-V": -92.1, "PBE0-D3(BJ)": -81.9, "r²SCAN-D4": -102.7, "LC-ωPBE-D3(BJ)": -83.3, "ωB97M-V in C-PCM": -104.1}, "energy_without_thermal_terms_by_ωB97M-V_kJ_per_mol": -178.7, "centre": "Ti2", "centre's_charge": 1.69, "centre's_neighbours": [{"atoms": "Ti2–N5", "group": "NH₃, which leaves", "length_ang": 3.028, "bond_order": 0.07, "charge": -0.85, "hydrogen_bonds_accepted": 1}, {"atoms": "Ti2–F1", "group": "F", "length_ang": 1.784, "bond_order": 0.86, "charge": -0.47, "hydrogen_bonds_accepted": 0, "angle_from_the_leaving_atom": 167}, {"atoms": "Ti2–F3", "group": "F", "length_ang": 1.847, "bond_order": 0.69, "charge": -0.56, "hydrogen_bonds_accepted": 0, "angle_from_the_leaving_atom": 72}, {"atoms": "Ti2–F4", "group": "F", "length_ang": 1.865, "bond_order": 0.65, "charge": -0.56, "hydrogen_bonds_accepted": 1, "angle_from_the_leaving_atom": 98}, {"atoms": "Ti2–F6", "group": "F", "length_ang": 1.842, "bond_order": 0.68, "charge": -0.53, "hydrogen_bonds_accepted": 1, "angle_from_the_leaving_atom": 72}, {"atoms": "Ti2–F7", "group": "F", "length_ang": 1.82, "bond_order": 0.74, "charge": -0.53, "hydrogen_bonds_accepted": 0, "angle_from_the_leaving_atom": 75}]}, "the products' complex"], "barrier_at_25_C_kJ_per_mol": {"ωB97M-V": 59.1, "PBE0-D3(BJ)": 55.8, "r²SCAN-D4": 53.9, "LC-ωPBE-D3(BJ)": 59.3, "ωB97M-V in C-PCM": 57.1}}, "net_reaction": {"about": "That bond's reaction with the neutral reagent, between separate molecules in the continuum with no explicit water, each at 1 mol/L but for water, which is pure. Against eight measured equilibria, ωB97M-V's net reactions are 28 kJ/mol (109%) too favourable for the four in which HF replaces a borate's OH, and 6 (47%) off on average for the rest. Against the NBS tables (Wagman et al., J. Phys. Chem. Ref. Data 11, Suppl. 2, 1982), ωB97M-V in SMD hydrates a lone HF 14 kJ/mol (43%) too weakly, and a water 4 kJ/mol (16%) too strongly, which by itself makes the side with HF too high.", "smiles": "F + [NH2][Ti]([F])([F])[F] >> N + [F][Ti]([F])([F])[F]", "free_energy_at_25_C_kJ_per_mol": {"ωB97M-V": -78.9, "PBE0-D3(BJ)": -76.6, "r²SCAN-D4": -86.6, "LC-ωPBE-D3(BJ)": -84.0, "CCSD(T)": -71.7, "ωB97M-V in C-PCM": -74.5}, "energy_without_thermal_terms_by_ωB97M-V_kJ_per_mol": -84.2}, "starts_in_the_search": 10470, "doubts": ["Some of these results are doubtful; see the notes after them."], "series": ["MF₃–NH₂, in which what changes is the element M", "TiF₃–NH₂ with each etchant"], "structures_ang": {"the separate cluster": ["N 1.036 0.097 -0.439", "Ti -0.671 -0.037 0.241", "F -1.174 1.593 0.752", "F -1.703 -0.790 -1.002", "F -0.643 -1.096 1.694", "H 1.429 -0.546 -1.132", "H 1.726 0.779 -0.114"], "the reactants' complex": ["F -2.617 -0.976 1.134", "Ti -1.017 -1.485 0.268", "F -0.810 -2.976 1.335", "F -1.892 -2.344 -1.095", "N -1.412 0.438 -0.811", "F 2.294 0.477 -1.156", "F 0.822 1.419 -2.697", "O 1.729 1.421 1.226", "O 0.645 -1.437 -0.435", "O -0.225 -0.232 1.820", "H -1.406 1.224 -0.155", "H -0.740 0.670 -1.551", "H -2.342 0.422 -1.237", "H 1.495 1.018 -2.029", "H -0.891 0.265 2.320", "H 2.026 1.114 0.330", "H 0.536 0.399 1.623", "H 2.501 1.325 1.804", "H 1.303 -0.743 -0.695"], "saddle 1": ["F -3.333 -1.033 -0.633", "Ti -1.527 -1.000 -0.663", "F -1.344 -2.808 -0.986", "F -0.835 -0.565 -2.301", "N -1.676 1.208 -0.546", "F 1.512 -1.177 -0.760", "F 2.510 -1.668 1.238", "O 1.341 1.475 -0.462", "O 1.034 0.441 2.111", "O -0.936 -0.937 1.008", "H -2.157 1.538 0.295", "H -0.723 1.593 -0.528", "H -2.154 1.615 -1.353", "H 1.683 -0.289 1.997", "H 1.458 0.522 -0.699", "H -0.221 -0.394 1.466", "H 1.199 1.011 1.326", "H 2.022 -1.453 0.250", "H 2.148 1.920 -0.760"], "intermediate 1": ["F 0.884 1.725 -1.607", "Ti -0.293 0.386 -2.095", "F -1.377 -1.099 -2.231", "F 0.606 -0.001 -3.645", "N 1.172 -0.981 -1.104", "F -1.504 1.538 -2.843", "F -1.739 -1.313 1.142", "O -0.339 -0.503 3.162", "O -1.034 0.552 -0.217", "O 0.303 1.761 1.775", "H 0.714 -1.812 -0.720", "H 1.649 -0.518 -0.326", "H 0.182 0.968 2.359", "H -0.878 -0.891 2.412", "H 0.389 -1.126 3.306", "H -0.514 1.099 0.434", "H -1.374 -0.291 0.336", "H 1.257 1.814 1.611", "H 1.895 -1.308 -1.750"], "saddle 2": ["F 1.467 1.529 0.480", "Ti -0.138 1.847 -0.418", "F 0.287 0.384 -1.519", "F -0.832 2.527 1.145", "N -1.546 -0.381 0.906", "F 0.220 -3.877 -1.232", "F -1.859 1.761 -1.106", "O 1.529 -1.886 -0.743", "O 1.154 -0.900 1.782", "O 0.435 3.289 -1.336", "H -1.969 -0.192 1.818", "H -1.611 -1.392 0.758", "H -2.172 0.038 0.214", "H 1.619 -0.065 1.592", "H 1.108 -1.098 -1.155", "H -0.163 3.808 -1.901", "H 1.488 -1.671 0.224", "H 0.232 -0.675 1.513", "H 0.752 -3.045 -1.023"], "the products' complex": ["F 1.493 0.266 0.990", "Ti -0.097 0.089 2.063", "F 0.364 1.748 2.847", "F 0.871 -0.840 3.360", "N 1.146 0.044 -1.725", "F -1.065 0.956 0.672", "F -1.640 0.063 3.124", "O -0.703 -2.063 -1.407", "O -0.673 2.261 -1.643", "O -0.529 -1.592 1.213", "H -0.871 1.889 -0.753", "H 0.492 -0.772 -1.780", "H 1.928 -0.067 -2.376", "H -0.699 -1.912 -0.419", "H -1.598 -1.828 -1.695", "H 1.481 0.110 -0.742", "H -0.278 3.129 -1.469", "H 0.611 0.911 -1.932", "H -0.232 -2.394 1.670"], "saddle 3": ["F -0.812 -1.939 -0.278", "Ti 0.051 -0.626 -1.217", "F 0.723 1.040 -1.594", "F -0.641 -0.928 -2.913", "N 1.585 -0.656 0.391", "F -0.669 0.643 0.820", "F 1.407 -1.690 -1.889", "O 0.738 2.878 0.721", "O -1.978 0.334 -1.187", "O -1.146 -1.216 2.634", "H -2.096 1.034 -1.847", "H 1.725 -1.604 0.748", "H 2.487 -0.328 0.042", "H 1.103 2.774 -0.171", "H 0.187 2.062 0.821", "H 1.303 -0.060 1.171", "H -1.841 0.770 -0.310", "H -0.978 -0.485 1.988", "H -1.147 -2.005 2.071"], "intermediate 2": ["F -3.074 2.214 -0.222", "Ti -2.050 0.754 0.204", "F -0.766 1.748 1.149", "F -0.972 0.909 -1.338", "N -0.729 -0.984 0.676", "F -2.908 0.375 1.793", "F -3.111 -0.474 -0.680", "O 1.930 1.309 1.640", "O 1.032 -0.628 -2.285", "O 2.653 -0.773 -0.078", "H 0.297 -0.041 -2.001", "H -0.901 -1.334 1.622", "H 0.266 -0.751 0.619", "H 0.981 1.466 1.470", "H 2.170 0.566 1.041", "H -0.890 -1.765 0.035", "H 1.445 -0.173 -3.035", "H 2.533 -1.664 0.286", "H 2.094 -0.752 -0.895"], "saddle 4": ["F -1.004 3.239 -2.140", "Ti -0.290 2.114 -0.954", "F -0.807 3.078 0.533", "F 0.340 0.902 -2.224", "N 0.609 0.614 1.517", "F -1.578 0.868 -0.529", "F 1.430 2.641 -0.679", "O 0.085 -3.117 0.012", "O -2.083 -1.549 0.837", "O 1.668 -0.969 -0.607", "H -1.346 -2.131 0.543", "H 0.212 1.516 1.788", "H -0.046 -0.097 1.853", "H 0.686 -2.384 -0.279", "H -0.100 -3.626 -0.792", "H 1.465 0.510 2.069", "H -1.918 -0.705 0.380", "H 1.339 -0.548 -1.421", "H 1.337 -0.355 0.094"]}, "notes_on_the_results": {"doubts": ["Another path's highest level is nearly as low, and its barrier differs by over 10 kJ/mol. Which of the two is taken is uncertain."]}, "run_times": ["search by a learned potential (OrbMol-v2) plus a model of solvation, 5 runs (12 to 19 atoms): 138 to 1,280 s each on 16 vCPUs (AMD EPYC).", "convergence of saddles, with the descents to their ends, by B3LYP-D4 in C-PCM water, in PySCF, 5 runs (19 atoms): 511 to 633 s each on 8 vCPUs (AMD EPYC, Intel Xeon).", "relaxation of the lowest candidates by B3LYP-D4 in C-PCM water, in PySCF, 5 runs (19 atoms): 202 to 384 s each on 8 vCPUs (AMD EPYC, Intel Xeon).", "vibrations by B3LYP-D4 in C-PCM water, in PySCF, 9 runs (19 atoms): 301 to 476 s each on 16 vCPUs (AMD EPYC, Intel Xeon).", "def2-TZVPD single points in PySCF, in four functionals in SMD water, and in ωB97M-V also in C-PCM and a vacuum, 16 runs (2 to 19 atoms): 11 to 906 s each on 4 vCPUs (AMD EPYC, Intel Xeon).", "search by a learned potential (OrbMol-v2) plus a model of solvation, 4 runs (2 to 7 atoms): 11 to 135 s each on 4 vCPUs (AMD EPYC).", "relaxation of the lowest candidates by B3LYP-D4 in C-PCM water, in PySCF, 8 runs (2 to 12 atoms): 12 to 130 s each on 4 vCPUs (AMD EPYC, Intel Xeon).", "vibrations by B3LYP-D4 in C-PCM water, in PySCF, 7 runs (2 to 12 atoms): 7 to 189 s each on 4 vCPUs (AMD EPYC, Intel Xeon).", "ωB97M-V/def2-QZVPPD single point in SMD water, in PySCF, 8 runs (19 atoms): 226 to 319 s each on 8 vCPUs (AMD EPYC, Intel Xeon).", "ωB97M-V/def2-QZVPPD single point in SMD water, in PySCF, 2 runs (7 to 12 atoms): 43 to 67 s each on 4 vCPUs (AMD EPYC)."]}